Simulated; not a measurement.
{"material": "P6/mmm TaB₂(0001) on P6₃/mmc Os(0001)", "family": "joints between two conductors", "design": {"substrate": "Os", "film": "TaB2", "fit": 1}, "method": "One abrupt interface between two stoichiometric slabs in vacuum, at 0 K, with the film strained to the substrate. Indices are on the axes of each space group's standard setting. Each crystal was relaxed beforehand in r²SCAN+rVV10 in VASP. The learned potential PET-MAD ranked its faces and endings, and with D3 chose the arrangement, and but for magnetic metals and some other magnets set the film's thinning and inner displacements and each slab's far face, which DFT holds as they are. r²SCAN+rVV10 in our DFT code (PAW, 480 eV, dipole correction) relaxed up to 6 Å on each side of the interface, and the same atoms of each slab alone, for up to three pairs of endings. The values are those of the pair with the highest work of separation less the cost of its two cuts, which is the potential's less what the bare slabs gain in DFT.", "check_against_measurements": {"summary": "The works were compared with published values for 30 pairs. The 6 pairs of solid elements, whose values rest on estimated surface energies, were 0.27 J/m² off (root mean square), but the 24 of a metal on a carbide, nitride or boride, mostly measured as liquid drops and then raised by 28% (the median by which the solid metals' calculated surface energies exceed their liquids' measured surface tensions), were 1.3 J/m² too high on average, and their differences hardly beat predicting none (1.15 against 1.26 J/m²). The work functions of 41 faces, nearly all of elements, were 0.31 eV off, and 0.11 eV too low on average. Works between other compounds, and the distance, are unchecked. About a fifth of the library was added after this comparison: most of its magnets, ordered alloys and semimetals, every crystal of over 24 atoms, and those with Pr, Nd or a noble gas.", "properties": {"work of separation": {"bar": "missed, with an error in a change of 1.18 J/m², against a bar of 0.45 and 1.44 for predicting no change", "least_change_taken_as_resolved": "1.45 J/m²"}, "contact potential": {"bar": "missed, with an error in a change of 0.41 eV, against a bar of 0.30 and 0.82 for predicting no change", "least_change_taken_as_resolved": "0.45 eV"}}}, "warnings": ["Nothing tests how far the two crystals would react in time, or whether this interface could be grown. Other faces, endings or oxygen contents can give very different values."], "substrate": {"formula": "Os", "space_group": "P6_3/mmc", "lattice_lengths_A": [2.728, 2.728, 4.315], "face": "(0001)", "cells_in_the_ending": 1, "outer_planes_before_relaxing": "Os, Os at 2.2 Å", "bare_work_function_eV": 5.46}, "film": {"formula": "TaB2", "space_group": "P6/mmm", "lattice_lengths_A": [3.082, 3.082, 3.31], "face": "(0001)", "cells_in_the_ending": 1, "outer_planes_before_relaxing": "Ta, B₂ at 1.7 Å", "on_the_relaxed_bare_face": "each element's outermost atom lies at a depth of 0.0 Å for Ta and 1.5 Å for B", "note": "The lattice lengths are the unstrained crystal's, and the bare levels the strained film's.", "bare_work_function_eV": 4.9}, "fit": "3 cells of TaB₂(0001) on 4 of Os(0001), with [01-10] along [11-20], in 25.8 Å² and 60 atoms; the film is strained by +2.2% and +2.2% in the plane and −1.3% along its normal", "values": {"work_of_separation_J_per_m2": 6.28, "shortest_distance_across_A": 2.56, "contact_potential_eV": -0.56}, "standard_errors": {}, "definitions": {"work_of_separation_J_per_m2": "The energy to part the interface into two relaxed slabs, with the film still strained.", "shortest_distance_across_A": "The shortest distance between an atom of the substrate and one of the film.", "contact_potential_eV": "The film's work function less the substrate's, on the bare faces that join."}, "search": ["the learned potential PET-MAD, with D3's dispersion, relaxed 32 placings of 2 pairs of endings, and has a work of separation of 6.33 J/m² for this one", "Os ends, before relaxing and in one cell of its face, in Os, Os at 2.2 Å", "TaB₂ ends, before relaxing and in one cell of its face, in Ta, B₂ at 1.7 Å"], "other_endings": [], "bonding": "shortest distance across 2.56 Å (Ta–Os, the film's atom first); contacts within 1.17 times their covalent radii and 0.7 Å of both atoms' shortest: Ta–Os 34.9 per nm² at 2.56–3.26 Å", "structure": {"cell_A": [[5.457, 0.0, 0.0], [-2.728, 4.726, 0.0], [0.0, 0.0, 38.4]], "symbols": "Os Os Os Os Os Os Os Os Os Os Os Os Os Os Os Os Os Os Os Os Os Os Os Os B B Ta B B Ta B B Ta B B Ta B B Ta B B Ta B B Ta B B Ta B B Ta B B Ta B B Ta B B Ta", "substrate_atoms": 24, "positions_from_the_learned_potential_A": [[0.0, 1.58, 7.04], [1.37, 0.79, 9.12], [0.0, 1.58, 11.3], [1.38, 0.79, 13.46], [0.02, 1.53, 15.62], [1.5, 0.77, 17.75], [-1.36, 3.94, 7.04], [0.0, 3.15, 9.12], [-1.36, 3.94, 11.3], [-0.01, 3.14, 13.46], [-1.37, 3.94, 15.62], [-0.09, 3.04, 17.76], [2.73, 1.58, 7.04], [4.1, 0.79, 9.12], [2.73, 1.58, 11.3], [4.09, 0.79, 13.46], [2.76, 1.62, 15.61], [4.09, 0.78, 17.81], [1.37, 3.94, 7.04], [2.73, 3.15, 9.12], [1.36, 3.94, 11.3], [2.72, 3.16, 13.46], [1.31, 3.94, 15.62], [2.68, 3.27, 17.76], [-0.44, 2.35, 31.36], [-1.35, 3.92, 31.36], [0.46, 3.92, 29.76], [-0.44, 2.35, 28.16], [-1.35, 3.93, 28.16], [0.47, 3.93, 26.54], [-0.44, 2.35, 24.91], [-1.35, 3.93, 24.91], [0.46, 3.92, 23.27], [-0.44, 2.36, 21.66], [-1.35, 3.92, 21.63], [0.5, 3.97, 20.1], [2.28, 3.92, 31.36], [4.1, 0.77, 31.36], [0.46, 0.77, 29.76], [2.29, 3.93, 28.16], [4.1, 0.77, 28.16], [0.47, 0.78, 26.54], [2.28, 3.93, 24.91], [4.1, 0.78, 24.91], [0.47, 0.77, 23.27], [2.29, 3.92, 21.66], [4.1, 0.77, 21.69], [0.4, 0.78, 20.1], [2.28, 0.77, 31.36], [1.38, 2.35, 31.36], [3.19, 2.35, 29.76], [2.29, 0.77, 28.16], [1.38, 2.35, 28.16], [3.19, 2.35, 26.54], [2.28, 0.78, 24.91], [1.38, 2.35, 24.91], [3.19, 2.35, 23.27], [2.28, 0.77, 21.66], [1.37, 2.35, 21.64], [3.22, 2.3, 20.1]], "relaxed_positions_A": [[0.0, 1.58, 7.04], [1.37, 0.79, 9.12], [0.0, 1.58, 11.3], [1.36, 0.8, 13.47], [0.01, 1.55, 15.61], [1.46, 0.77, 17.75], [-1.36, 3.94, 7.04], [0.0, 3.15, 9.12], [-1.36, 3.94, 11.3], [-0.02, 3.15, 13.48], [-1.37, 3.94, 15.61], [-0.11, 3.06, 17.76], [2.73, 1.58, 7.04], [4.1, 0.79, 9.12], [2.73, 1.58, 11.3], [4.07, 0.79, 13.49], [2.74, 1.61, 15.61], [4.08, 0.79, 17.77], [1.37, 3.94, 7.04], [2.73, 3.15, 9.12], [1.36, 3.94, 11.3], [2.7, 3.17, 13.48], [1.32, 3.94, 15.61], [2.69, 3.27, 17.76], [-0.45, 2.35, 31.35], [-1.36, 3.93, 31.34], [0.46, 3.93, 29.75], [-0.45, 2.35, 28.14], [-1.36, 3.93, 28.14], [0.46, 3.93, 26.53], [-0.45, 2.35, 24.89], [-1.36, 3.93, 24.89], [0.46, 3.93, 23.28], [-0.44, 2.36, 21.64], [-1.36, 3.93, 21.6], [0.51, 3.98, 20.07], [2.28, 3.93, 31.35], [4.1, 0.78, 31.34], [0.46, 0.78, 29.75], [2.28, 3.93, 28.14], [4.1, 0.78, 28.14], [0.46, 0.78, 26.53], [2.28, 3.93, 24.89], [4.1, 0.78, 24.89], [0.46, 0.78, 23.28], [2.29, 3.92, 21.64], [4.1, 0.78, 21.67], [0.39, 0.79, 20.08], [2.28, 0.78, 31.35], [1.37, 2.35, 31.34], [3.19, 2.35, 29.75], [2.28, 0.78, 28.14], [1.37, 2.35, 28.14], [3.19, 2.35, 26.53], [2.28, 0.78, 24.89], [1.37, 2.35, 24.89], [3.19, 2.35, 23.28], [2.27, 0.78, 21.63], [1.37, 2.35, 21.61], [3.21, 2.29, 20.08]], "largest_force_eV_per_A": 0.056}, "run_times": ["structure search with the learned potential PET-MAD and D3 (60 atoms): 103 s on 16 vCPUs (Intel Xeon).", "r²SCAN+rVV10 relaxation of a slab in our DFT code, 3 runs (24 to 60 atoms): 27 to 225 s each on 16 vCPUs (AMD EPYC, Intel Xeon).", "r²SCAN+rVV10 single point of a slab in our DFT code, 3 runs (24 to 60 atoms): 20 to 264 s each on 16 vCPUs (AMD EPYC, Intel Xeon)."]}